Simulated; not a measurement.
{"material": "InBi on 6H-SiC(0001)", "family": "contacts to silicon carbide", "design": {"semiconductor": "6H-SiC", "face": "(0001)", "contact": "InBi"}, "name": "InBi on 6H-SiC(0001)", "semiconductor": "6H-SiC", "semiconductor_face": "(0001)", "contact": "InBi", "contact_structure": "relaxed from COD 9008957", "contact_space_group": "P4/nmm", "spin": "none, so any magnetic order is left out", "terminating_element": null, "segregated_element": null, "method": "Periodic cells of alternating semiconductor and contact, each with two interfaces and its own orientation of the contact, which takes the strain. The learned potential PET-MAD chose each cell's endings and arrangement. Our DFT code then relaxed all but the semiconductor's middle in r²SCAN (PAW, 480 eV). A barrier joins r²SCAN's Fermi level to the bulk's HSE06 band edges through the electrostatic potential in that middle, with spin–orbit coupling in the valence edge. It is the named face's, and the interface energy is the mean of that face's and the opposite one's. The interface energy is against the bulk semiconductor and the strained contact, whose strain energy is the learned potential's, at the chemical potentials given, which are in the middle of any range that is left free, and against the pure element for any added atoms. That with no reservoir has each cell at the potentials that favour it least, of those that the two crystals allow. A relaxation has settled once its forces are under 0.12 eV/Å and the next step promises under 0.03 eV, or once they are under 0.35 eV/Å and two steps have gained under 0.03 eV.", "check_against_measurements": {"summary": "This method failed its comparison with measurements on such contacts. Against 8 published barriers of cleanly laid or reacted contacts on bare 6H-SiC, it was 0.39 eV off (root mean square), and 0.18 eV too high on average. Seven more, on oxygen-covered 3C-SiC, were 0.71 eV too low. Over all 15, the difference between two contacts was 0.51 eV off, which is worse than the 0.41 eV of predicting none, and had the right sign in only 12 of 23 pairs that differ by 0.2 eV or more. Most compounds, and interface energies, are unchecked. The calculated gaps are 0.11 to 0.14 eV under the measured ones in Hara's thesis (Kyoto University). So these values are this method's, and aren't known to be a real contact's.", "properties": {}}, "notes": ["with one cell, the barrier is that of the arrangement found, and another search could give a different one", "on this polar face the barrier is rough, as the potential's slope in the semiconductor's middle is followed in a straight line to the face", "every interface is clean and at 0 K; the search lets the outer 3 to 4 Å of each crystal mix, which for a reactive metal can take up most or all of the contact, as that may be only 11 Å thick", "the search is short and can miss the lowest arrangement, and the barriers have no image lowering or band bending", "the k-mesh is shifted to leave out the zone's centre, so states at a band's very edge aren't sampled; a negative barrier means that the Fermi level lies in the band, and its size is rough", "VASP supplied the band edges' small steps from the k-mesh to the true extrema, and the spin–orbit shift", "the search could add or remove outer atoms, so the element that meets the contact needn't be the one that usually ends this face"], "caution": "Some of these results are doubtful; see the notes after them.", "electron_barrier_eV": 0.82, "hole_barrier_eV": 2.09, "hse06_band_gap_eV": 2.91, "interface_energy_J_per_m2": 1.81, "interface_energy_with_no_reservoir_J_per_m2": 1.82, "values_are": "means over the cells", "cells_without_a_result": 0, "barrier_standard_error_eV": 0.27, "barrier_standard_error_is": "from the 0.27 eV by which such a contact's cells usually scatter", "chemical_potentials_against_the_elements_eV": {"Si": -0.36, "C": -0.36, "In": -0.03, "Bi": -0.03}, "cells": [{"contact_face": "(100)", "contact_strains_percent": [-0.3, -5.1], "area_angstrom2": 49.2, "formula": "C54Bi12In13Si54", "electron_barrier_eV": 0.82, "hole_barrier_eV": 2.09, "interface_energy_J_per_m2": 1.81, "rough_electron_barrier_at_the_opposite_face_eV": 2.08, "k_mesh": [6, 4, 1], "largest_force_eV_per_angstrom": 0.056, "relaxation_settled": true, "thickest_mixed_layer_angstrom": 0.0, "contact_atoms": 25, "contact_atoms_over_3.6_angstrom_from_the_semiconductors": 15, "structure_from_the_learned_potential": {"lattice_angstrom": [[0.0, 5.329, 0.0], [-9.23, 0.0, 0.0], [-2.601, -4.442, 39.234]], "species": ["Bi", "Bi", "In", "Bi", "Bi", "In", "In", "In", "In", "C", "C", "C", "C", "C", "C", "Si", "Si", "Si", "Si", "Si", "Si", "C", "C", "C", "C", "C", "C", "Si", "Si", "Si", "Si", "Si", "Si", "C", "C", "C", "C", "C", "C", "Si", "Si", "Si", "Si", "Si", "Si", "C", "C", "C", "C", "C", "C", "Si", "Si", "Si", "Si", "Si", "Si", "C", "C", "C", "C", "C", "C", "Si", "Si", "Si", "Si", "Si", "Si", "C", "C", "C", "C", "C", "C", "Si", "Si", "Si", "Si", "Si", "Si", "C", "C", "C", "C", "C", "C", "Si", "Si", "Si", "Si", "Si", "Si", "C", "C", "C", "C", "C", "C", "Si", "Si", "Si", "Si", "Si", "Si", "C", "C", "C", "C", "C", "C", "Si", "Si", "Si", "Si", "Si", "Si", "Bi", "In", "In", "Bi", "Bi", "Bi", "In", "In", "Bi", "Bi", "In", "In", "In", "In", "Bi", "Bi"], "cartesian_positions_angstrom": [[-1.647, 5.622, -15.795], [-7.735, 5.549, -15.843], [-4.69, 1.285, -15.526], [-6.218, 3.548, -12.692], [-3.006, 3.553, -12.702], [-4.609, 0.869, -12.62], [-1.452, 0.889, -12.665], [-7.769, 0.882, -12.669], [-9.23, 3.531, -12.555], [-4.617, 0.89, -10.375], [-6.162, 3.548, -10.368], [-3.077, 3.55, -10.373], [-1.546, 0.88, -10.365], [-7.7, 0.879, -10.339], [-0.006, 3.545, -10.315], [-4.619, 4.446, -9.793], [-3.075, 1.763, -9.792], [-6.163, 1.76, -9.793], [-1.529, 4.44, -9.776], [-7.708, 4.436, -9.77], [-9.239, 1.771, -9.778], [-4.612, 4.434, -7.877], [-3.077, 1.764, -7.875], [-6.147, 1.771, -7.878], [-1.54, 4.432, -7.864], [-7.683, 4.433, -7.854], [-9.229, 1.761, -7.86], [-4.611, 2.656, -7.252], [-6.15, -0.005, -7.247], [-3.072, -0.011, -7.244], [-1.538, 2.652, -7.252], [-7.688, 2.649, -7.25], [0.002, 5.317, -7.244], [-6.155, 5.321, -5.347], [-7.688, 2.656, -5.348], [-3.08, 5.328, -5.342], [-4.613, 2.66, -5.347], [0.005, -0.003, -5.345], [-1.536, 2.664, -5.35], [-7.692, 4.429, -4.727], [0.001, 1.772, -4.727], [-4.615, 4.434, -4.727], [-6.15, 1.768, -4.729], [-1.535, 4.438, -4.728], [-3.072, 1.774, -4.728], [-7.692, 4.441, -2.831], [0.0, 1.776, -2.831], [-4.615, 4.441, -2.831], [-6.153, 1.776, -2.831], [-1.538, 4.441, -2.831], [-3.077, 1.776, -2.831], [0.0, 3.553, -2.204], [-1.538, 0.888, -2.204], [-6.153, 3.553, -2.204], [-7.692, 0.888, -2.204], [-3.077, 3.553, -2.204], [-4.615, 0.888, -2.204], [0.0, 3.553, -0.317], [-1.538, 0.888, -0.317], [-6.153, 3.553, -0.317], [-7.692, 0.888, -0.317], [-3.077, 3.553, -0.317], [-4.615, 0.888, -0.317], [-6.153, 5.329, 0.314], [-7.692, 2.664, 0.314], [-3.077, 5.329, 0.314], [-4.615, 2.664, 0.314], [0.0, 0.0, 0.314], [-1.538, 2.664, 0.314], [-6.153, 5.329, 2.206], [-7.692, 2.664, 2.206], [-3.077, 5.329, 2.206], [-4.615, 2.664, 2.206], [0.0, 0.0, 2.206], [-1.538, 2.664, 2.206], [0.0, 3.553, 2.831], [-1.538, 0.888, 2.831], [-6.153, 3.553, 2.831], [-7.692, 0.888, 2.831], [-3.077, 3.553, 2.831], [-4.615, 0.888, 2.831], [0.001, 3.561, 4.737], [-1.534, 0.892, 4.728], [-6.162, 3.556, 4.722], [-7.7, 0.89, 4.726], [-3.083, 3.553, 4.724], [-4.617, 0.881, 4.712], [-7.692, 4.445, 5.354], [0.0, 1.785, 5.353], [-4.622, 4.444, 5.33], [-6.16, 1.773, 5.32], [-1.544, 4.442, 5.345], [-3.075, 1.772, 5.325], [-4.608, 4.456, 7.213], [-3.071, 1.764, 7.209], [-6.167, 1.773, 7.208], [-1.539, 4.432, 7.265], [-9.241, 1.771, 7.269], [-7.691, 4.441, 7.27], [-4.616, 2.666, 7.758], [-3.079, 5.33, 7.862], [-6.141, 5.333, 7.852], [-1.552, 2.655, 7.884], [-7.695, 2.657, 7.875], [-9.234, 5.327, 7.901], [-4.623, 2.659, 9.585], [-3.098, 5.329, 9.79], [-6.146, 5.334, 9.784], [-1.56, 2.672, 9.809], [-9.241, 5.342, 9.814], [-7.685, 2.671, 9.803], [-6.099, 1.804, 10.351], [-3.143, 1.799, 10.344], [-4.622, 4.367, 10.34], [-1.56, 4.457, 10.447], [-7.688, 4.458, 10.436], [-9.238, 1.791, 10.473], [-4.588, 2.608, 12.602], [-7.562, 4.424, 13.058], [-1.638, 4.38, 13.112], [-9.205, 1.804, 13.165], [-6.357, 4.928, 15.599], [-2.668, 5.109, 15.747], [-4.74, 2.308, 15.919], [-9.062, 4.827, 16.914], [-9.247, 2.116, 18.586], [-5.251, 1.682, 18.956], [-2.741, 3.267, 18.22], [-6.931, 4.292, 19.157], [-9.857, 3.29, 21.375], [-4.583, 3.431, 21.553], [-2.621, 5.384, 20.426], [-7.336, 4.773, 22.212]]}, "structure_relaxed_in_r2scan": {"lattice_angstrom": [[0.0, 5.329, 0.0], [-9.23, 0.0, 0.0], [-2.588, -4.386, 39.31]], "species": ["Bi", "Bi", "In", "Bi", "Bi", "In", "In", "In", "In", "C", "C", "C", "C", "C", "C", "Si", "Si", "Si", "Si", "Si", "Si", "C", "C", "C", "C", "C", "C", "Si", "Si", "Si", "Si", "Si", "Si", "C", "C", "C", "C", "C", "C", "Si", "Si", "Si", "Si", "Si", "Si", "C", "C", "C", "C", "C", "C", "Si", "Si", "Si", "Si", "Si", "Si", "C", "C", "C", "C", "C", "C", "Si", "Si", "Si", "Si", "Si", "Si", "C", "C", "C", "C", "C", "C", "Si", "Si", "Si", "Si", "Si", "Si", "C", "C", "C", "C", "C", "C", "Si", "Si", "Si", "Si", "Si", "Si", "C", "C", "C", "C", "C", "C", "Si", "Si", "Si", "Si", "Si", "Si", "C", "C", "C", "C", "C", "C", "Si", "Si", "Si", "Si", "Si", "Si", "Bi", "In", "In", "Bi", "Bi", "Bi", "In", "In", "Bi", "Bi", "In", "In", "In", "In", "Bi", "Bi"], "cartesian_positions_angstrom": [[-1.561, 5.631, -15.645], [-7.766, 5.441, -15.782], [-4.723, 1.145, -15.659], [-6.263, 3.56, -12.695], [-2.988, 3.563, -12.697], [-4.63, 0.894, -12.601], [-1.475, 0.917, -12.62], [-7.763, 0.905, -12.607], [-9.239, 3.551, -12.507], [-4.616, 0.896, -10.359], [-6.161, 3.556, -10.367], [-3.068, 3.557, -10.37], [-1.534, 0.894, -10.35], [-7.692, 0.891, -10.341], [0.003, 3.556, -10.297], [-4.615, 4.455, -9.791], [-3.073, 1.769, -9.782], [-6.158, 1.768, -9.777], [-1.523, 4.452, -9.76], [-7.704, 4.454, -9.756], [-9.226, 1.782, -9.753], [-4.614, 4.441, -7.884], [-3.076, 1.782, -7.875], [-6.151, 1.782, -7.871], [-1.543, 4.443, -7.861], [-7.685, 4.442, -7.858], [-9.23, 1.772, -7.853], [-4.614, 2.668, -7.25], [-6.15, 0.003, -7.246], [-3.078, 0.004, -7.247], [-1.538, 2.665, -7.242], [-7.69, 2.664, -7.24], [0.001, 5.328, -7.236], [-6.15, 5.331, -5.345], [-7.69, 2.665, -5.341], [-3.078, 5.331, -5.346], [-4.614, 2.668, -5.347], [0.0, -0.002, -5.338], [-1.539, 2.664, -5.342], [-7.69, 4.441, -4.724], [0.0, 1.776, -4.724], [-4.614, 4.442, -4.724], [-6.152, 1.778, -4.724], [-1.539, 4.44, -4.724], [-3.078, 1.777, -4.725], [-7.692, 4.441, -2.831], [0.0, 1.776, -2.831], [-4.615, 4.441, -2.831], [-6.153, 1.776, -2.831], [-1.538, 4.441, -2.831], [-3.077, 1.776, -2.831], [0.0, 3.553, -2.204], [-1.538, 0.888, -2.204], [-6.153, 3.553, -2.204], [-7.692, 0.888, -2.204], [-3.077, 3.553, -2.204], [-4.615, 0.888, -2.204], [0.0, 3.553, -0.317], [-1.538, 0.888, -0.317], [-6.153, 3.553, -0.317], [-7.692, 0.888, -0.317], [-3.077, 3.553, -0.317], [-4.615, 0.888, -0.317], [-6.153, 5.329, 0.314], [-7.692, 2.664, 0.314], [-3.077, 5.329, 0.314], [-4.615, 2.664, 0.314], [0.0, 0.0, 0.314], [-1.538, 2.664, 0.314], [-6.153, 5.329, 2.206], [-7.692, 2.664, 2.206], [-3.077, 5.329, 2.206], [-4.615, 2.664, 2.206], [0.0, 0.0, 2.206], [-1.538, 2.664, 2.206], [0.0, 3.553, 2.831], [-1.538, 0.888, 2.831], [-6.153, 3.553, 2.831], [-7.692, 0.888, 2.831], [-3.077, 3.553, 2.831], [-4.615, 0.888, 2.831], [-0.002, 3.548, 4.736], [-1.533, 0.882, 4.724], [-6.159, 3.554, 4.725], [-7.701, 0.882, 4.724], [-3.076, 3.554, 4.725], [-4.617, 0.896, 4.714], [-7.697, 4.438, 5.359], [-0.003, 1.773, 5.362], [-4.618, 4.453, 5.328], [-6.168, 1.771, 5.332], [-1.539, 4.438, 5.359], [-3.067, 1.771, 5.334], [-4.62, 4.457, 7.209], [-3.065, 1.767, 7.218], [-6.174, 1.766, 7.215], [-1.543, 4.438, 7.268], [-9.235, 1.774, 7.272], [-7.698, 4.438, 7.269], [-4.62, 2.664, 7.754], [-3.088, 5.328, 7.874], [-6.152, 5.329, 7.87], [-1.547, 2.661, 7.898], [-7.693, 2.659, 7.894], [-9.237, 5.328, 7.91], [-4.621, 2.662, 9.57], [-3.104, 5.326, 9.815], [-6.139, 5.327, 9.808], [-1.561, 2.659, 9.826], [-9.241, 5.326, 9.826], [-7.685, 2.656, 9.822], [-6.085, 1.803, 10.356], [-3.159, 1.803, 10.359], [-4.623, 4.353, 10.359], [-1.563, 4.445, 10.451], [-7.685, 4.446, 10.43], [-9.24, 1.774, 10.484], [-4.619, 2.606, 12.611], [-7.563, 4.342, 13.038], [-1.718, 4.316, 13.104], [-9.242, 1.774, 13.207], [-6.412, 5.053, 15.587], [-2.779, 5.08, 15.758], [-4.868, 2.446, 16.054], [-9.155, 4.87, 16.77], [-9.055, 2.142, 18.533], [-5.118, 1.811, 19.119], [-2.59, 3.21, 18.284], [-6.775, 4.353, 18.985], [-9.824, 3.127, 21.422], [-4.532, 3.522, 21.828], [-2.497, 5.292, 20.607], [-7.275, 4.718, 21.988]]}}], "notes_on_the_results": {"notes": ["in cell 1 the thin contact has sheared, changed its structure or lost its order, as most atoms in its middle have left its crystal's sites, and the interface energy includes what that gained"]}, "run_times": ["structure search with the learned potential PET-MAD (133 atoms): 362 s on 16 vCPUs (Intel Xeon).", "r²SCAN relaxation in our DFT code (133 atoms): 279 s on 16 vCPUs (Intel Xeon).", "r²SCAN single point in our DFT code (133 atoms): 659 s on 16 vCPUs (Intel Xeon)."]}